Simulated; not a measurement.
{"formula": "CuAuZn2", "space_group": "Pmmn", "property": "plasma frequency and Fermi velocity", "method": {"name": "r²SCAN", "program": "The DFT code and BoltzTraP2 26.3.1", "known_error": "In our tests on 28 metals, its plasma frequencies missed the measured ones by 13% in the median and were mostly too high, most of all in the magnets Fe and FeSn, at 1.7 and 2.6 times the measured."}, "notes": ["BoltzTraP2 interpolated the bands from 768 irreducible k-points. The sums over the Fermi surface are at 300 K, without spin–orbit coupling. The plasma frequency is Drude's, unscreened. All electrons are taken to have one mean free path λ, which isn't calculated. Correlations that make electrons heavier are left out."], "values": {"plasma_frequency_eV": 8.56, "rms_fermi_velocity_1e5_m_per_s": 12.6, "resistivity_times_mean_free_path_1e-16_ohm_m2": 8.7, "lowest_plasma_frequency_eV": 8.14, "highest_plasma_frequency_eV": 9.09, "resistivity_times_mean_free_path_along_best_axis_1e-16_ohm_m2": 7.83, "resistivity_times_mean_free_path_along_worst_axis_1e-16_ohm_m2": 9.37}, "structure": {"origin_choice": 2, "cell": {"a": 4.404, "b": 5.594, "c": 4.577}, "sites": [["Cu", "2a", 0.25, 0.25, 0.192], ["Au", "2b", 0.25, 0.75, 0.1836], ["Zn", "4e", 0.25, 0.5007, 0.6869]], "relaxed_in": "r²SCAN", "starting_structure": "a calculated one from the Alexandria database"}, "ground_state": {"method": "r²SCAN", "program": "dft", "energy_above_hull_meV_per_atom": 6, "magnetic_order": "none"}, "notes_on_the_results": {"notes": ["The plasma frequency is 9.09 eV along a, 8.41 along c and 8.14 along b, with a root mean square of 8.56. On their own k-mesh, these sums have 0.25 states per eV and atom at the Fermi level.", "The resistivity times λ is 7.83 × 10⁻¹⁶ Ω m² along a, 9.05 along c and 9.37 along b, with a harmonic mean of 8.70.", "The remaining notes are on the crystal's structure and ground state.", "The crystal lies 6 meV per atom above another structure of this formula, one from Alexandria in space group I-4m2."]}, "run_times": {"this_property": ["r²SCAN single point with band energies (8 atoms, 360 k-points, bands at 120 k-points): 37 s on 4 vCPUs (Intel Xeon).", "r²SCAN single point with band energies, 4 runs (8 atoms, 360 k-points): from 12 s (bands at 300 k-points) to 17 s (bands at 320 k-points) on 16 vCPUs (Intel Xeon), summing to 60 s.", "BoltzTraP2, band interpolation and Boltzmann transport, 3 runs (8 atoms, 6 bands): from 14 s (300 irreducible k-points) to 17 s (768 irreducible k-points) on 4 vCPUs (AMD EPYC), summing to 46 s.", "Together these used 22 vCPU-minutes."]}}